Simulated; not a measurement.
{"formula": "Mn2GaAl", "space_group": "P4/mmm", "property": "orbital make-up of the electronic states", "method": {"name": "r²SCAN, with Löwdin's projections of the states", "program": "our DFT code", "known_error": "In our tests on 61 crystals, our DFT code and VASP agreed within 0.05 eV on a centre and 1 point on a share nine times in ten, but another choice of orbitals often changes a share by 10 to 60% of itself, and typically moves a centre by 0.1 eV, or by 0.3 for an early metal's d and 0.7 for a metal's p."}, "notes": ["Our DFT code projects the states on free atoms' orbitals, made orthogonal by Löwdin's method, and our own script averages over energy, so counts and shares are approximate.", "A shell's centre is the mean energy of the middle 80% of its filled states, over all its element's atoms, and its marks are the means around their 10% and 90% points. Its count includes its share of the bonds, so a formally empty shell has one too.", "Energies are from the Fermi level, and states are counted down to −12 eV, or −17 for Ga 4s, Ga 4p and Al 3p. A shell may have gaps between its marks, so its centre is a mean and needn't be a level. Weight in a distant band can pull a mark far out, and the centre too.", "Densities of states are of both spins, and are converged to about 5%, except beside narrow peaks and in dips. Those at the Fermi level are averaged over about 0.1 eV, so beside a steep edge they take in its tail.", "The rest of the states lies in shells that aren't named, such as most elements' outer s, or in no orbital, as between the atoms. Most metals' empty p shells aren't projected on, so their neighbours' counts and shares take in part of that weight.", "The remaining notes are on the crystal's structure and ground state.", "r²SCAN can give a metal moments that are too large, or that the real one lacks, and can choose the wrong order.", "r²SCAN's large moments on Mn made several metals' volumes over 5% too large in our tests."], "caution": "The crystal's structure or ground state is in some doubt; see the notes after the results.", "structure": {"cell": {"a": 3.915, "c": 3.646}, "sites": [["Mn", "2e", 0, 0.5, 0.5], ["Ga", "1a", 0, 0, 0], ["Al", "1c", 0.5, 0.5, 0]], "relaxed_in": "r²SCAN", "starting_structure": "a calculated one from the Alexandria database"}, "values": {"filled_shells": {"Mn 3d": {"electrons_per_atom": 5.8, "centre_eV": -2.45, "lower_mark_eV": -4.3, "upper_mark_eV": -0.7}, "Ga 4s": {"electrons_per_atom": 1.1, "centre_eV": -7.34, "lower_mark_eV": -9.9, "upper_mark_eV": -3.1}, "Ga 4p": {"electrons_per_atom": 2.6, "centre_eV": -3.71, "lower_mark_eV": -7.5, "upper_mark_eV": -0.8}, "Al 3p": {"electrons_per_atom": 2.4, "centre_eV": -3.85, "lower_mark_eV": -8.4, "upper_mark_eV": -0.8}}, "states_at_the_fermi_level_per_eV_per_atom": 0.33, "mean_states_per_eV_per_atom_in_ranges_from_the_fermi_level": {"−1.5 to 0 eV": 0.64, "−0.3 to 0 eV": 0.35, "0 to 0.3 eV": 0.39, "0 to 1.5 eV": 0.39}, "shares_at_the_fermi_level_percent": {"Mn 3d": 61, "Ga 4p": 15, "Al 3p": 15, "the rest": 8}, "states_at_the_fermi_level_per_eV_per_atom_of_its_element": {"Mn 3d": 0.41, "Ga 4s": 0.007, "Ga 4p": 0.2, "Al 3p": 0.2}}, "ground_state": {"method": "r²SCAN", "program": "our DFT code", "energy_above_hull_meV_per_atom": 0, "magnetic_order": "antiferromagnetic"}, "notes_on_the_results": {"notes": ["Within 1.5 eV of the Fermi level the density of states, per eV and atom and averaged over about 0.1 eV, is highest (1.06) at −0.60 eV. It stays above half of that from −1.13 to −0.33 eV. Within 1.5 eV of the Fermi level it is lowest (0.28) at +1.15 eV.", "The remaining notes are on the crystal's structure and ground state.", "Against the structure on which the magnetic orders were first compared, the lowest one's relaxation strains the crystal by up to 2.9%."]}, "run_times": {"this_property": ["Our DFT code, r²SCAN single point with density of states (8 atoms, 405 k-points, 2,601-point k-mesh for the density of states, spin-polarised): 27 s on 16 vCPUs (AMD EPYC)."]}}